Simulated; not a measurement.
{"formula": "Tl4PaNp3O12", "space_group": "R-3", "property": "electric field gradients and quadrupole couplings", "method": {"name": "r²SCAN+U (U = 1 eV on Np)", "program": "dft", "known_error": "In our tests on 74 crystals, none a known magnet or with a U, 83 quadrupole couplings lay typically 10% from the measured ones, but small ones can be far off, and in four salts with nearly degenerate d orbitals Fe's Mössbauer splittings were mostly 1.6 to 3 times too large."}, "notes": ["The gradients are for atoms at rest. Vzz is the tensor's principal value of largest size. A coupling is the size of eQVzz/h, for the isotope's tabulated quadrupole moment Q (Stone, IAEA, INDC(NDS)-0833, 2021). A site's number counts its element's sites in the structure's order.", "Spin–orbit coupling is left out, which can move the gradients at and beside Tl, Pa and Np. In our tests it moved some heavy elements' by next to nothing, and Bi's in Bi₂Se₃ by over half.", "We haven't compared a gradient at Tl1 and Tl2 with measurement, so the known error doesn't cover it.", "The gradients are those of the magnetic state, whose order, uneven filling of the orbitals or slight distortion can give a site a gradient or an asymmetry that the structure's symmetry forbids. Where it makes a site's atoms differ, the largest is given. An NQR line leaves out the hyperfine field of that order, which would split it.", "The remaining notes are on the crystal's structure and ground state.", "The crystal's structure is within 0.1 Å of space group Im-3.", "Few compounds of Pa have been made, so a missing competing phase is likelier than usual.", "The ground state's moments on neptunium are the spins alone, without the orbital moments that spin–orbit coupling brings. The real moments on neptunium, and their order, may be quite different, or they may vanish.", "With spin–orbit coupling a gap in r²SCAN+U is usually too narrow, so it needn't be nearer the real one than the gap without.", "r²SCAN+U can choose the wrong magnetic order, or give one to a crystal that really has none."], "caution": "The crystal's structure or ground state is in some doubt; see the notes after the results.", "structure": {"cell": {"a": 12.294, "c": 7.557}, "sites": [["Tl", "3a", 0, 0, 0], ["Tl", "9e", 0.5, 0, 0], ["Pa", "3b", 0, 0, 0.5], ["Np", "9d", 0.5, 0, 0.5], ["O", "18f", 0.0133, 0.257, 0.9878], ["O", "18f", 0.0822, 0.9145, 0.6663]], "relaxed_in": "r²SCAN+U (U = 1 eV on Np)", "starting_structure": "a calculated one from the Alexandria database"}, "values": {"sites": {"Tl1": {"Vzz_1e21_V_per_m2": -1.58, "asymmetry": 0.0}, "Tl2": {"Vzz_1e21_V_per_m2": -2.13, "asymmetry": 0.25}, "Pa": {"Vzz_1e21_V_per_m2": null}, "Np": {"Vzz_1e21_V_per_m2": null}, "O1": {"Vzz_1e21_V_per_m2": 2.45, "asymmetry": 0.79, "Vzz_axis": "towards a neighbouring Np", "isotope": "17O", "quadrupole_coupling_size_MHz": 1.52, "highest_NQR_line_MHz": 0.416}, "O2": {"Vzz_1e21_V_per_m2": -1.37, "asymmetry": 0.27, "Vzz_axis": "at 81° to its shortest bond (to Np)", "isotope": "17O", "quadrupole_coupling_size_MHz": 0.846, "highest_NQR_line_MHz": 0.25}}}, "ground_state": {"method": "r²SCAN+U", "program": "dft", "energy_above_hull_meV_per_atom": 31, "magnetic_order": "ferromagnetic"}, "notes_on_the_results": {"notes": ["In 10²¹ V/m², Vzz comes out as +2.51 (asymmetry 0.00) at Pa and +27.8 (asymmetry 0.74) at Np. That isn't given as a value, since the f shell may be partly filled, and this calculation can't be relied on for which of its orbitals are filled.", "By Löwdin's projections, O1's p orbital along the axis of Vzz holds 1.50 electrons, and the two across it 1.62 each on average; O2's p orbital along the axis of Vzz holds 1.64 electrons, and the two across it 1.57 each on average. These counts move charge from anions to cations, so they compare only between sites with like neighbours, and to about 0.03 electron. In our tests an imbalance of under 0.2 electron followed the gradient poorly.", "The remaining notes are on the crystal's structure and ground state.", "The crystal's relaxation began in space group Im-3m with 20 atoms in the primitive cell, and didn't keep that symmetry.", "The electrons with a U may settle in several states, and this is the lowest that a search found in this cell. An order of f orbitals can distort a crystal far more here than it really does."]}, "run_times": {"this_property": ["r²SCAN+U single point with electric field gradients (20 atoms, 256 k-points, spin-polarised): 84 s on 16 vCPUs (Intel Xeon).", "r²SCAN+U single point (20 atoms, 256 k-points, spin-polarised): 98 s on 16 vCPUs (Intel Xeon).", "Together these used 49 vCPU-minutes."]}}